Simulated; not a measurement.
{"formula": "Cs3Mo2Br9", "space_group": "P6_3/mmc", "property": "dielectric response", "method": {"name": "r²SCAN+U+rVV10 (U = 2.7 eV on Mo) finite displacements for the vibrations and the Born charges, by forces and Berry phases, and HSE06 perturbation theory for the electronic permittivity, at 0 K, in its magnetic order and averaged over that order's domains", "program": "dft", "known_error": "In our tests of this method on magnetic insulators in which HSE06 gave a value, most of them with a U, the electronic permittivity was typically 5% from the measured one (12 crystals, whose mean errors reached 10%), and the static one typically 7% (15, many measured at room temperature, whose mean errors reached 21%), but no tested crystal had a moment on a 4d or 5d metal."}, "notes": ["The indices and the reflectance, at normal incidence, hold well below the gap and above the vibrations, and the polarisability is by Clausius and Mossotti's relation. A single permittivity is a mean over directions, and the single index and the reflectance follow from the mean electronic permittivity. The principal indices are listed lowest first, and the birefringence is their spread.", "Tensors have x along a and y in the plane of a and b, and a Born tensor is that of the atom at its site's listed position, with a row for each direction of the field. An element's sites are numbered in the structure's order.", "The listed frequencies are harmonic, at Γ and transverse, with each degenerate set given once. Stability away from Γ wasn't calculated.", "The remaining notes are on the crystal's structure and ground state.", "r²SCAN+U+rVV10 can choose the wrong magnetic order, or give one to a crystal that really has none."], "caution": "Some of these results are doubtful; see the notes after them.", "structure": {"cell": {"a": 7.562, "c": 18.949}, "sites": [["Cs", "2b", 0, 0, 0.25], ["Cs", "4f", "1/3", "2/3", 0.0732], ["Mo", "4f", "1/3", "2/3", 0.6621], ["Br", "6h", 0.5046, 0.0092, 0.25], ["Br", "12k", 0.17, 0.34, 0.5878]], "relaxed_in": "r²SCAN+U+rVV10 (U = 2.7 eV on Mo)", "starting_structure": "a measured one from the Crystallography Open Database"}, "values": {"static_permittivity": 5.7, "electronic_permittivity": 3.44, "ionic_permittivity": 2.26, "refractive_index": 1.85, "principal_refractive_indices": [1.829, 1.829, 1.903], "birefringence": 0.074, "reflectance_below_the_gap": 0.09, "electronic_polarisability_Å3_per_formula_unit": 50.2, "static_permittivity_tensor": [[5.47, 0, 0], [0, 5.47, 0], [0, 0, 6.17]], "electronic_permittivity_tensor": [[3.35, 0, 0], [0, 3.35, 0], [0, 0, 3.62]], "born_charges_e": [{"site": "Cs1", "mean": 1.29, "tensor": [[1.39, 0, 0], [0, 1.39, 0], [0, 0, 1.09]]}, {"site": "Cs2", "mean": 1.38, "tensor": [[1.34, 0, 0], [0, 1.34, 0], [0, 0, 1.45]]}, {"site": "Mo", "mean": 2.26, "tensor": [[2.04, 0, 0], [0, 2.04, 0], [0, 0, 2.71]]}, {"site": "Br1", "mean": -0.97, "tensor": [[-0.39, 0, 0], [0, -1.36, 0], [0, 0, -1.14]]}, {"site": "Br2", "mean": -0.95, "tensor": [[-0.61, 0, 0], [0, -1.23, -0.4], [0, -0.46, -1.0]]}], "infrared_active_frequencies_cm-1": [44, 51, 56, 59, 67, 92, 105, 107, 159, 163, 229, 243], "permittivity_that_each_adds": [0.13, 0.11, 0.5, 0.89, 0.13, 0.02, 0.04, 0.02, 0.01, 0.04, 0.16, 0.21], "other_optical_frequencies_cm-1": [20, 21, 33, 34, 42, 47, 47, 47, 49, 50, 52, 55, 56, 58, 58, 62, 62, 79, 80, 82, 83, 83, 86, 95, 103, 105, 106, 107, 112, 112, 130, 130, 158, 166, 178, 179, 226, 229, 240, 245, 248, 248], "highest_polar_longitudinal_frequency_cm-1": 255}, "ground_state": {"method": "r²SCAN+U+rVV10", "program": "dft", "energy_above_hull_meV_per_atom": 0, "magnetic_order": "antiferromagnetic"}, "notes_on_the_results": {"notes": ["Those differ slightly, which adds to the error of any difference between the runs, and can by itself fail a check.", "Perturbation theory here doesn't take r²SCAN with spin, so the electronic permittivity is HSE06's, on the same structure. The field's k-mesh was a little too coarse. So HSE06's response is corrected by half of the change that PBEsol+U shows from that mesh to a converged one, since HSE06's electronic permittivity changed by about that share in our tests. Uncorrected, the mean electronic permittivity is 3.41.", "Of the 2.26 that the ions add to the mean permittivity, 0.89 comes from the vibration at 59 cm⁻¹ (kinetic energy 70% Cs and 21% Br), 0.50 from that at 56 cm⁻¹ (79% Cs and 16% Br) and 0.21 from that at 243 cm⁻¹ (64% Mo and 36% Br). The lowest vibration that adds 0.1 or more is at 44 cm⁻¹ (69% Cs and 29% Br), and adds 0.13. The polar vibrations' mean frequency, weighted by what each adds and taken over inverse squares, is 63 cm⁻¹.", "The lowest optical vibration's kinetic energy is 56% Br and 39% Cs, and the highest one's 60% Mo and 40% Br.", "The structure's symmetry forbids piezoelectricity.", "For comparison, the crystal was relaxed again and calculated wholly in PBEsol, with a U of 4.38 eV on Mo, without dispersion forces. Its volume there is 1.7% larger. Its gap on the k-mesh is then 2.88 eV. That gives a mean electronic permittivity of 3.53 and a static one of 6.76, with the lowest vibration at 15 cm⁻¹. That relaxation, and any run in PBEsol with phonons or Berry phases, count in this record's times, but not in its values.", "The remaining notes are on the crystal's structure and ground state.", "A U works against bonds between atoms of Mo or W, and favours moments in their place. In this crystal, atoms of Mo or W have moments, and their polyhedra share edges or faces. Not all such neighbours really bond. But if these do, their moments, their couplings and the gap may be false, and a form with shorter bonds may be more stable.", "The gap in r²SCAN+U+rVV10 may be too narrow, but a U on Mo or W can also open a gap in a crystal that is really a metal."]}, "run_times": {"this_property": ["r²SCAN+U+rVV10 finite-difference Γ-point phonons with their ground state (56 atoms, 6 k-points, spin-polarised): 15 min on 16 vCPUs (AMD EPYC).", "r²SCAN+U+rVV10 single point with Berry-phase polarisation, 29 runs (56 atoms, 12 k-points, spin-polarised): 31 s to 1.9 min each on 16 vCPUs, summing to 35 min.", "HSE06 single point (56 atoms, 2 k-points, spin-polarised): 67 s on 16 vCPUs (AMD EPYC).", "HSE06 DFPT permittivity and Born charges with their ground state (56 atoms, 2 k-points, spin-polarised): 4.1 h on 32 vCPUs (AMD EPYC).", "PBEsol+U single point, 3 runs (56 atoms, spin-polarised): from 17 s (6 k-points) to 46 s (30 k-points) on 16 vCPUs (AMD EPYC), summing to 1.7 min.", "PBEsol+U single point with band energies, 4 runs (56 atoms, 30 k-points, bands at 29 k-points, spin-polarised): 85 s to 1.7 min each on 16 vCPUs (AMD EPYC), summing to 6.3 min.", "PBEsol+U DFPT permittivity and Born charges with their ground state (56 atoms, 2 k-points, spin-polarised): 12 min on 16 vCPUs (Intel Xeon).", "PBEsol+U DFPT permittivity and Born charges with their ground state (56 atoms, 8 k-points, further k-points of its own for the field's response, spin-polarised): 2.6 min on 16 vCPUs (AMD EPYC).", "PBEsol+U relaxation (56 atoms, 6 k-points, spin-polarised, 5 steps): 30 s on 16 vCPUs (AMD EPYC).", "PBEsol+U DFPT Γ-point phonons, permittivity and Born charges with their ground state (56 atoms, 8 k-points, further k-points of its own for the field's response, spin-polarised): 9.7 min on 16 vCPUs (AMD EPYC).", "Together these used 154 vCPU-hours."]}}